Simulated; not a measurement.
{"formula": "Zr12In3Sb", "space_group": "Pmmm", "property": "plasma frequency and Fermi velocity", "method": {"name": "r²SCAN", "program": "The DFT code and BoltzTraP2 26.3.1", "known_error": "In our tests on 28 metals, its plasma frequencies missed the measured ones by 13% in the median and were mostly too high, most of all in the magnets Fe and FeSn, at 1.7 and 2.6 times the measured."}, "notes": ["BoltzTraP2 interpolated the bands from 715 irreducible k-points. The sums over the Fermi surface are at 300 K, without spin–orbit coupling. The plasma frequency is Drude's, unscreened. All electrons are taken to have one mean free path λ, which isn't calculated. Correlations that make electrons heavier are left out.", "These are the figures of the magnetic order that is given, and can change much with that order."], "caution": "The crystal's structure or ground state is in some doubt; see the notes after the results.", "structure": {"cell": {"a": 5.635, "b": 5.639, "c": 11.29}, "sites": [["Zr", "2m", 0, 0.2498, 0], ["Zr", "2n", 0, 0.2475, 0.5], ["Zr", "2s", 0.5, 0, 0.1237], ["Zr", "2s", 0.5, 0, 0.3728], ["Zr", "4x", 0.2491, 0.5, 0.2515], ["In", "1f", 0.5, 0.5, 0], ["In", "2q", 0, 0, 0.2505], ["Sb", "1h", 0.5, 0.5, 0.5]], "relaxed_in": "r²SCAN", "starting_structure": "a calculated one from the Alexandria database"}, "values": {"plasma_frequency_eV": 2.75, "rms_fermi_velocity_1e5_m_per_s": 2.62, "resistivity_times_mean_free_path_1e-16_ohm_m2": 18.4, "lowest_plasma_frequency_eV": 2.41, "highest_plasma_frequency_eV": 2.94, "resistivity_times_mean_free_path_along_best_axis_1e-16_ohm_m2": 16.1, "resistivity_times_mean_free_path_along_worst_axis_1e-16_ohm_m2": 23.7, "spin_polarisation_of_current_percent": 10}, "ground_state": {"method": "r²SCAN", "program": "dft", "energy_above_hull_meV_per_atom": 38, "magnetic_order": "ferromagnetic"}, "notes_on_the_results": {"notes": ["The plasma frequency is 2.94 eV along b, 2.87 along a and 2.41 along c, with a root mean square of 2.75.", "The resistivity times λ is 16.1 × 10⁻¹⁶ Ω m² along b, 16.9 along a and 23.7 along c, with a harmonic mean of 18.4.", "The mean plasma frequency is 2.03 eV for the majority spin and 1.85 eV for the minority spin, which add in squares. In these sums the two spins have 0.60 and 0.35 states per eV and atom, with root-mean-square velocities of 2.44 and 2.89 × 10⁵ m/s. With one relaxation time, the current's spin polarisation is 10%, in favour of the majority spin.", "The remaining notes are on the crystal's structure and ground state.", "DFT often gives a metal weak moments that the real one lacks, so this one's may not be real."]}, "run_times": {"this_property": ["r²SCAN single point with band energies, 8 runs (16 atoms, 280 k-points, spin-polarised): from 52 s (bands at 48 k-points) to 1.7 min (bands at 320 k-points) on 16 vCPUs (AMD EPYC), summing to 10 min.", "BoltzTraP2, band interpolation and Boltzmann transport, 4 runs (16 atoms, 29 bands): from 5 s (48 irreducible k-points) to 8 s (715 irreducible k-points) on 4 vCPUs (Intel Xeon), summing to 23 s.", "Together these used 2.8 vCPU-hours."]}}